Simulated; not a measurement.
{"formula": "HfZrGe2O8", "space_group": "I-4m2", "property": "Raman spectrum", "method": {"name": "harmonic modes at Γ, from force constants, Born charges and Raman tensors by perturbation theory in r²SCAN, with Placzek's formula for a powder's areas at 532 nm and 300 K, off resonance", "program": "The DFT code, with our own scripts for the modes, their symmetries and their areas", "known_error": "In our tests on 40 insulators, half of 110 measured Raman lines were met within 1.4%, and nine in ten within 7%; the line of largest area was the one that is measured strongest in 8 of 10 crystals (whose spectra we took from memory), and no efficiency was set against a measured one."}, "notes": ["Strongest means of largest area. Widths aren't calculated, and a narrow line may stand taller.", "Only a few kinds of bond are examined in naming a mode's motion, so it may also stretch others.", "Polar modes are given at their transverse frequencies, with only the Raman area that is scattered within about 15 cm⁻¹ of those. Their longitudinal and oblique waves scatter at other frequencies, and are left out of the lines, the total and the shares.", "Stability away from Γ wasn't calculated.", "The values leave out spin–orbit coupling.", "The remaining notes are on the crystal's structure and ground state.", "The gap in r²SCAN is typically 20 to 30% too narrow, by our tests."], "caution": "Some of these results are doubtful; see the notes after them.", "structure": {"cell": {"a": 6.692, "c": 6.266}, "sites": [["Hf", "2a", 0, 0, 0], ["Zr", "2c", 0, 0.5, 0.25], ["Ge", "2b", 0, 0, 0.5], ["Ge", "2d", 0, 0.5, 0.75], ["O", "8i", 0.1867, 0, 0.6937], ["O", "8i", 0.3117, 0, 0.0579]], "relaxed_in": "r²SCAN", "starting_structure": "a calculated one from the Alexandria database"}, "values": {"lines_allowed_by_symmetry": 22, "strongest_line_cm-1": 387, "strongest_line_percent_of_area": 25, "strongest_line_efficiency_1e-9_per_cm_per_sr": 140, "total_efficiency_1e-9_per_cm_per_sr": 540, "lines": [{"frequency_cm-1": 145, "symmetry": "E", "area_percent_of_strongest": 9, "kinetic_energy_and_motion": "Ge 50%, Hf 22%; shifts GeO₄ groups"}, {"frequency_cm-1": 159, "symmetry": "B2", "area_percent_of_strongest": 8, "kinetic_energy_and_motion": "Hf 54%, Zr 36%"}, {"frequency_cm-1": 185, "symmetry": "E", "area_percent_of_strongest": 52, "kinetic_energy_and_motion": "O 78%; turns GeO₄ groups"}, {"frequency_cm-1": 206, "symmetry": "B1", "area_percent_of_strongest": "<1", "kinetic_energy_and_motion": "O 100%; bends GeO₄ groups"}, {"frequency_cm-1": 231, "symmetry": "E", "area_percent_of_strongest": 16, "kinetic_energy_and_motion": "O 34%, Ge 26%, Hf 23%"}, {"frequency_cm-1": 265, "symmetry": "E", "area_percent_of_strongest": 1, "kinetic_energy_and_motion": "O 64%, Ge 35%; bends GeO₄ groups"}, {"frequency_cm-1": 272, "symmetry": "B2", "area_percent_of_strongest": "<1", "kinetic_energy_and_motion": "O 40%, Zr 31%, Ge 18%"}, {"frequency_cm-1": 298, "symmetry": "E", "area_percent_of_strongest": 37, "kinetic_energy_and_motion": "Zr 45%, Ge 24%, O 24%"}, {"frequency_cm-1": 301, "symmetry": "B2", "area_percent_of_strongest": 10, "kinetic_energy_and_motion": "Ge 60%, O 29%; shifts GeO₄ groups"}, {"frequency_cm-1": 355, "symmetry": "E", "area_percent_of_strongest": "<1", "kinetic_energy_and_motion": "O 99%; turns GeO₄ groups"}, {"frequency_cm-1": 363, "symmetry": "B1", "area_percent_of_strongest": "<1", "kinetic_energy_and_motion": "O 100%; bends GeO₄ groups"}, {"frequency_cm-1": 387, "symmetry": "A1", "area_percent_of_strongest": 100, "kinetic_energy_and_motion": "O 100%; bends GeO₄ groups"}, {"frequency_cm-1": 430, "symmetry": "E", "area_percent_of_strongest": "<1", "kinetic_energy_and_motion": "O 88%; bends GeO₄ groups"}, {"frequency_cm-1": 435, "symmetry": "B2", "area_percent_of_strongest": "<1", "kinetic_energy_and_motion": "Ge 48%, O 46%; bends GeO₄ groups"}, {"frequency_cm-1": 524, "symmetry": "B2", "area_percent_of_strongest": "<1", "kinetic_energy_and_motion": "O 84%, Ge 16%; bends GeO₄ groups"}, {"frequency_cm-1": 531, "symmetry": "A1", "area_percent_of_strongest": 2, "kinetic_energy_and_motion": "O 100%; bends GeO₄ groups"}, {"frequency_cm-1": 712, "symmetry": "E", "area_percent_of_strongest": "<1", "kinetic_energy_and_motion": "O 87%; stretches Ge–O antisymmetrically"}, {"frequency_cm-1": 789, "symmetry": "E", "area_percent_of_strongest": 19, "kinetic_energy_and_motion": "O 90%; stretches Ge–O antisymmetrically"}, {"frequency_cm-1": 823, "symmetry": "B2", "area_percent_of_strongest": "<1", "kinetic_energy_and_motion": "O 86%; stretches Ge–O antisymmetrically"}, {"frequency_cm-1": 883, "symmetry": "A1", "area_percent_of_strongest": 1, "kinetic_energy_and_motion": "O 100%; stretches Ge–O symmetrically"}, {"frequency_cm-1": 884, "symmetry": "B2", "area_percent_of_strongest": 65, "kinetic_energy_and_motion": "O 89%; stretches Ge–O antisymmetrically"}, {"frequency_cm-1": 915, "symmetry": "A1", "area_percent_of_strongest": 77, "kinetic_energy_and_motion": "O 100%; stretches Ge–O symmetrically"}], "optical_modes_by_where_symmetry_allows_them": {"Raman": "4A1 + 2B1", "Raman and infrared": "7B2 + 9E", "neither Raman nor infrared": "2A2"}, "mean_electronic_permittivity": 4.08}, "ground_state": {"method": "r²SCAN", "program": "dft", "energy_above_hull_meV_per_atom": 21, "magnetic_order": "none"}, "notes_on_the_results": {"notes": ["The line at 915 cm⁻¹ is 77% as strong as the strongest, so the calculation's error could make them change places.", "In the vibration at 387 cm⁻¹, with the largest move of an atom taken as 0.1 Å, the first-order changes of length include −0.05 to +0.10 Å for Hf–O (2.12 to 2.29 Å long, and changing most at 2.29) and −0.05 to +0.10 Å for Zr–O (2.13 to 2.30 Å long, and changing most at 2.30).", "For the three strongest lines, the sites with at least 15% of the kinetic energy are: O2 (51%) and O1 (49%) in the A1 line at 387 cm⁻¹; O1 (52%) and O2 (48%) in the A1 line at 915 cm⁻¹; O1 (45%) and O2 (44%) in the B2 line at 884 cm⁻¹. An element's sites are numbered in the structure's order."]}, "run_times": {"this_property": ["r²SCAN DFPT Γ-point phonons, permittivity and Born charges with their ground state (12 atoms, 4×4×4 k-mesh, further k-points of its own for the field's response): 21 s on 16 vCPUs (AMD EPYC).", "r²SCAN DFPT Raman tensors and χ⁽²⁾ with their ground state (12 atoms, 3×3×3 k-mesh, 4×4×4 k-mesh for the density and further k-points of its own for the field's response): 51 s on 16 vCPUs (Intel Xeon).", "Together these used 19 vCPU-minutes."]}}